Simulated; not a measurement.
{"material": "ScRh6P4", "space_group": "P-6 (174)", "method": "Plane-wave PAW DFT in our DFT code, on a perfect, fully ordered crystal, which may really be disordered, or stable only at another pressure or temperature. The main method, r²SCAN, relaxed it at 0 K within its space group, and searched its primitive cell for a lower electronic or magnetic state. Its Fermi surface is in r²SCAN, PBEsol, LAK (the meta-GGA of Lebeda, Aschebrock and Kümmel), HSE06 and r²SCAN with spin–orbit coupling, all from that structure and any moments, with no further search. Spin–orbit coupling is left out unless it's named. The interpolated bands were cut into sheets at a row of energies, for a thermal mean at 295 K, and Chambers's formula was summed over the electrons' semiclassical orbits on them, without magnetic breakdown. Except in any section on phonons, the scattering isn't calculated. Every state is assumed to have either the same mean free path λ or the same relaxation time, whose size then cancels from the weak-field Hall coefficient.", "definitions": "The Hall tensor R is that of E = (R B) × J, and is negative for electrons. Its mean is a third of its trace. The Hall density is 1/|eR|, from that mean, and counts the carriers only for a single round pocket. ρλ is the resistivity times an equal path, and its mean is that of the mean conductivity. The Hall mobility is the size of the mean R over the mean resistivity, so in an anisotropic metal it mixes directions. It's left out where the anisotropy is extreme, or puts it above the mobility for every choice of axes. The ballistic conductance is per area of the named plane. x lies along a, y in the plane of a and b, and z at right angles to both.", "tests": "Our tests, as shares of a Hall tensor's largest component (or of 0.5e-10 m³/C, if that is more), for assumed scattering: in the main method, finer meshes and sheets moved about 4,000 metals' tensors at 0 K by a median 0.3%, about one in 100 by over 10%, and the worst by 56%. Our own sum over the triangles stands in for the orbits where the usual sheets failed, where ρλ differs over tenfold between directions, or where the tensors at 0 and 295 K lie very far apart. In PBEsol, VASP with BoltzTraP2 repeated 131 cells of up to 8 atoms within a median 2.5% for equal paths and 5% for equal times, though a tenth were over about 20% off, and the worst 73%. The finer settings moved the mean transverse magnetoresistance at 100 T nm by a median 0.3% of itself and up to 20%, where it's over 0.001%. HSE06's k-mesh is twice as coarse as the others', and neither it nor the phonons' meshes were tested.", "lab_check": "Our Hall coefficients missed their lab check, which was fixed beforehand for equal paths. In 15 nonmagnetic compounds at room temperature, two of them silicides and none an aluminide, the main method's differed from the measured ones by a median 59%, with one sign wrong, and 5 of 14 elements' signs were wrong too. For equal times the compounds' differed by 57%, with no sign wrong. With the phonons' own scattering they differed by 39%, with no sign wrong, in the 14 that gave a value. Most of the measurements are of films or were read off figures, and three doubtful ones were left out. Other studies of three of our worst misses, which we looked for only afterwards, differ from those used by up to tenfold and lie nearer to ours, so these figures may overstate our errors up to twofold.", "doubts": ["Some of these results are doubtful; see the notes after them."], "with_the_phonons'_scattering": "Its phonons weren't calculated, so its stability is unchecked too.", "Hall_coefficient_at_295_K_for_assumed_scattering_1e-10_m3_C": {"r²SCAN": {"equal_mean_free_paths": {"field along a": -5.18, "field along c": -1.79, "mean": -4.05}, "equal_relaxation_times": {"field along a": -9.32, "field along c": -4.45, "mean": -7.69}}, "PBEsol": {"equal_mean_free_paths": {"field along a": -4.93, "field along c": -3.38, "mean": -4.41}, "equal_relaxation_times": {"field along a": -9.0, "field along c": -5.38, "mean": -7.79}}, "LAK": {"equal_mean_free_paths": {"field along a": -4.72, "field along c": 2.76, "mean": -2.23}, "equal_relaxation_times": {"field along a": -8.77, "field along c": -0.716, "mean": -6.08}}, "HSE06": {"equal_mean_free_paths": {"field along a": 1.55, "field along c": -5.2, "mean": -0.7}, "equal_relaxation_times": {"field along a": -2.56, "field along c": -8.44, "mean": -4.52}}, "r²SCAN with spin–orbit coupling": {"equal_mean_free_paths": {"field along a": -5.69, "field along c": -2.73, "mean": -4.7}, "equal_relaxation_times": {"field along a": -9.15, "field along c": -5.21, "mean": -7.84}}}, "its_mean_for_equal_paths": {"sign": "All 5 methods with a value have it negative, though they share that assumption.", "range_across_methods_1e-10_m3_C": 4.0, "as_percent_of_their_mean_size": 120.0}, "from_that_mean": {"r²SCAN": {"sign": "as of electrons", "Hall_density_1e22_per_cm3": 1.54, "Hall_density_per_atom": 0.216, "Hall_mobility_for_each_nm_of_path_cm2_V_s": 1.25}, "PBEsol": {"sign": "as of electrons", "Hall_density_1e22_per_cm3": 1.41, "Hall_density_per_atom": 0.198, "Hall_mobility_for_each_nm_of_path_cm2_V_s": 1.37}, "LAK": {"sign": "as of electrons", "Hall_density_1e22_per_cm3": 2.8, "Hall_density_per_atom": 0.393, "Hall_mobility_for_each_nm_of_path_cm2_V_s": 0.694}, "HSE06": {"sign": "as of electrons", "Hall_density_1e22_per_cm3": 8.92, "Hall_density_per_atom": 1.25, "Hall_mobility_for_each_nm_of_path_cm2_V_s": 0.195}, "r²SCAN with spin–orbit coupling": {"sign": "as of electrons", "Hall_density_1e22_per_cm3": 1.33, "Hall_density_per_atom": 0.186, "Hall_mobility_for_each_nm_of_path_cm2_V_s": 1.44}}, "by_band_in_r²SCAN_for_equal_paths": {"about": "The bands near the Fermi level, upwards in energy, but for those with next to no part. Two that a screw axis sticks together on a face of the zone count as one.", "bands": [{"percent_of_the_conductivity": 3.8, "part_of_the_mean_Hall_coefficient_1e-10_m3_C": 2.71}, {"percent_of_the_conductivity": 61.0, "part_of_the_mean_Hall_coefficient_1e-10_m3_C": 0.19}, {"percent_of_the_conductivity": 35.2, "part_of_the_mean_Hall_coefficient_1e-10_m3_C": -6.95}]}, "magnetoresistance": {"about": "The rise of the resistivity in a field, in % and to no finer than 0.001, for equal paths. It depends only on the field times the path. A mean is over fields and currents along x, y and z. These values have no lab check.", "transverse_mean": {"r²SCAN": {"100 T nm": 1.1, "1000 T nm": 31.0}, "PBEsol": {"100 T nm": 1.1, "1000 T nm": 31.0}, "LAK": {"100 T nm": 1.2, "1000 T nm": 34.0}, "HSE06": {"100 T nm": 1.5, "1000 T nm": 31.0}, "r²SCAN with spin–orbit coupling": {"100 T nm": 1.1, "1000 T nm": 31.0}}, "longitudinal_mean": {"r²SCAN": {"100 T nm": 0.46, "1000 T nm": 11.0}, "PBEsol": {"100 T nm": 0.43, "1000 T nm": 11.0}, "LAK": {"100 T nm": 0.55, "1000 T nm": 14.0}, "HSE06": {"100 T nm": 0.71, "1000 T nm": 12.0}, "r²SCAN with spin–orbit coupling": {"100 T nm": 0.43, "1000 T nm": 11.0}}, "in_r²SCAN_at_100_T_nm": {"field along x": {"current along x": 0.66, "current along y": 1.7, "current along z": 1.1}, "field along y": {"current along x": 1.7, "current along y": 0.69, "current along z": 1.1}, "field along z": {"current along x": 0.6, "current along y": 0.6, "current along z": 0.025}}}, "Fermi_surface": {"r²SCAN": {"rho_lambda_1e-16_ohm_m2": {"along a": 62.5, "along c": 16.4, "mean": 32.3}, "mean_speed_1e5_m_s": 2.65, "ballistic_conductance_1e15_S_m2": {"(0001)": 0.359, "(10-10)": 0.148, "(11-20)": 0.152, "(10-11)": 0.313}}, "PBEsol": {"rho_lambda_1e-16_ohm_m2": {"along a": 60.7, "along c": 16.6, "mean": 32.2}, "mean_speed_1e5_m_s": 2.5, "ballistic_conductance_1e15_S_m2": {"(0001)": 0.357, "(10-10)": 0.15, "(11-20)": 0.155, "(10-11)": 0.312}}, "LAK": {"rho_lambda_1e-16_ohm_m2": {"along a": 63.5, "along c": 16.1, "mean": 32.1}, "mean_speed_1e5_m_s": 2.68, "ballistic_conductance_1e15_S_m2": {"(0001)": 0.366, "(10-10)": 0.148, "(11-20)": 0.152, "(10-11)": 0.318}}, "HSE06": {"rho_lambda_1e-16_ohm_m2": {"along a": 73.2, "along c": 17.8, "mean": 36.0}, "mean_speed_1e5_m_s": 3.7, "ballistic_conductance_1e15_S_m2": {"(0001)": 0.328, "(10-10)": 0.126, "(11-20)": 0.131, "(10-11)": 0.285}}, "r²SCAN with spin–orbit coupling": {"rho_lambda_1e-16_ohm_m2": {"along a": 62.0, "along c": 16.9, "mean": 32.8}, "mean_speed_1e5_m_s": 2.61, "ballistic_conductance_1e15_S_m2": {"(0001)": 0.351, "(10-10)": 0.148, "(11-20)": 0.153, "(10-11)": 0.307}}}, "at_0_K": {"Hall_coefficient_1e-10_m3_C": {"r²SCAN": {"equal_mean_free_paths": {"field along a": -17.6, "field along c": -7.06, "mean": -14.1}, "equal_relaxation_times": {"field along a": -16.4, "field along c": -9.85, "mean": -14.2}}}, "largest_change_of_a_component_with_finer_meshes_and_sheets_in_r²SCAN": {"equal_mean_free_paths": {"1e-10_m3_C": 0.094, "percent_of_the_largest_component": 0.5}, "equal_relaxation_times": {"1e-10_m3_C": 0.12, "percent_of_the_largest_component": 0.7}}}, "copper_calculated_likewise": {"Hall_coefficient_at_295_K_1e-10_m3_C": {"with_the_phonons'_scattering": {"r²SCAN": -0.399, "PBEsol": -0.389, "RPBE": -0.477}, "equal_mean_free_paths": {"r²SCAN": -0.357, "PBEsol": -0.358, "LAK": -0.35, "HSE06": -0.375}, "equal_relaxation_times": {"r²SCAN": -0.452, "PBEsol": -0.453, "LAK": -0.444, "HSE06": -0.472}}, "transverse_magnetoresistance_at_100_T_nm_percent": {"r²SCAN": 0.027, "PBEsol": 0.027, "LAK": 0.027, "HSE06": 0.028}}, "structure_in_r²SCAN": {"conventional_cell": {"lengths_A": [6.9499, 6.9499, 3.6818], "angles_deg": [90.0, 90.0, 120.0]}, "primitive_vectors_A": [[6.9499, 0.0, 0.0], [-3.475, 6.0188, 0.0], [0.0, 0.0, 3.6818]], "fractional_sites": [["Sc", 0.0, 0.0, 0.0], ["Rh", 0.4948, 0.066, 0.0], ["Rh", 0.934, 0.4288, 0.0], ["Rh", 0.5712, 0.5052, 0.0], ["Rh", 0.1737, 0.7843, 0.5], ["Rh", 0.2157, 0.3894, 0.5], ["Rh", 0.6106, 0.8263, 0.5], ["P", 0.3333, 0.6667, 0.0], ["P", 0.365, 0.1705, 0.5], ["P", 0.8295, 0.1945, 0.5], ["P", 0.8055, 0.635, 0.5]]}, "notes_on_the_results": {"doubts": ["In HSE06 the program warned of a possible lower state, with a gap or unpaired spins, though true metals can get that warning too. None was searched for.", "In r²SCAN its ρλ differs 3.8-fold between directions, so a polycrystal's Hall coefficient can lie far from this mean."]}, "run_times": ["r²SCAN relaxation of the crystal, with a search for lower electronic states, in our DFT code (11 atoms): 187 s on 32 vCPUs (Intel Xeon).", "r²SCAN Fermi sheets at 295 K, with their orbits in a magnetic field, in our DFT code (11 atoms): 59 s on 16 vCPUs (AMD EPYC 9R45).", "r²SCAN Fermi sheets at 0 K, with their orbits in a magnetic field, in our DFT code, 2 runs (11 atoms): 31 to 144 s each on 16 vCPUs (AMD EPYC 9755, Intel Xeon).", "PBEsol Fermi sheets at 295 K, with their orbits in a magnetic field, in our DFT code (11 atoms): 57 s on 16 vCPUs (Intel Xeon).", "LAK Fermi sheets at 295 K, with their orbits in a magnetic field, in our DFT code (11 atoms): 78 s on 16 vCPUs (AMD EPYC).", "HSE06 Fermi sheets at 295 K, with their orbits in a magnetic field, in our DFT code (11 atoms): 126 s on 16 vCPUs (AMD EPYC).", "r²SCAN with spin–orbit coupling Fermi sheets at 295 K, with their orbits in a magnetic field, in our DFT code (11 atoms): 356 s on 16 vCPUs (Intel Xeon)."]}